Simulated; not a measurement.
{"formula": "Y3CuIn5", "space_group": "P-62m", "property": "relaxed structure and formation energy", "method": {"name": "r²SCAN", "program": "dft", "known_error": "On alloys and other crystals with few anions or none in our tests, it missed measured formation enthalpies by 0.05 eV per atom and volumes by 1.5% on average. Its competing phases and elements may have used any of our builds. Put on one zero, their energies agreed within 0.13 meV per atom in nine of ten, but about one magnetic run in fifty ended in another state."}, "notes": ["A learned potential took the relaxation's first steps, and DFT finished it. No distortion of lower symmetry was looked for, except any that an order of spins or orbitals brings, so the crystal may be unstable against one.", "The hull is built from a list of measured and predicted phases of these elements, in the same method. Most of those were relaxed by a learned potential and then loosely by DFT, which in a few left the potential's cell as it was.", "In our tests the cohesive energies of 22 transition metals missed by 0.4 eV per atom on average, and a compound carries its elements' errors in proportion.", "The states at the Fermi level are averaged over about 0.1 eV.", "A label such as In1 counts that element's sites, in the structure's order.", "The formation energy is relative to hcp Y (ferromagnetic in r²SCAN, unlike the real metal; the moments lower that metal by about 40 meV per Y atom), fcc Cu and tetragonal In.", "Our list of phases has no other structure of this formula, so none was compared."], "structure": {"cell": {"a": 7.518, "c": 4.398}, "sites": [["Y", "3f", 0.3947, 0, 0], ["Cu", "1a", 0, 0, 0], ["In", "2d", "1/3", "2/3", 0.5], ["In", "3g", 0.7615, 0, 0.5]], "relaxed_in": "r²SCAN", "before_relaxation": {"source": "a guess, made by putting other elements into another crystal's structure, and relaxing or resizing it with learned potentials", "space_group": "P-62m", "cell": {"a": 7.447, "c": 4.451}, "sites": [["Y", "3f", 0.4014, 0, 0], ["Cu", "1a", 0, 0, 0], ["In", "2d", "1/3", "2/3", 0.5], ["In", "3g", 0.7613, 0, 0.5]]}}, "values": {"formation_energy_eV_per_atom": -0.558, "energy_above_hull_meV_per_atom": 5, "cohesive_energy_eV_per_atom": 3.7, "band_gap_eV": 0.0, "states_at_fermi_level_per_eV_per_atom": 0.4, "unenhanced_sommerfeld_coefficient_mJ_per_K2_per_mol_of_atoms": 0.94, "density_g_per_cm3": 6.97, "volume_Å3_per_atom": 23.92, "magnetic_order": "none", "dimensions_of_bonding": 3, "is_polar": false, "nearest_neighbours_Å": {"Cu–In": 2.84, "In–In": 2.93, "Y–Cu": 2.97}, "neighbours": {"Y": "1 Cu at 2.97 Å and 10 In (4 at 3.19, 4 at 3.40 and 2 at 3.53 Å)", "Cu": "6 In at 2.84 Å and 3 Y at 2.97 Å", "In1": "3 In at 2.93 Å and 6 Y at 3.19 Å", "In2": "2 Cu at 2.84 Å, 4 In (2 at 2.93 and 2 at 3.11 Å) and 6 Y (4 at 3.40 and 2 at 3.53 Å) [distorted cuboctahedron]"}, "lowest_mixture_of_other_formulas": [{"formula": "Y3In5", "space_group": "Pnma", "share_of_atoms": 0.778, "formation_energy_eV_per_atom": -0.621, "structure_is_from": "the Materials Project"}, {"formula": "YCu4In", "space_group": "F-43m", "share_of_atoms": 0.167, "formation_energy_eV_per_atom": -0.304, "structure_is_from": "the Materials Project"}, {"formula": "YIn3", "space_group": "Pm-3m", "share_of_atoms": 0.056, "formation_energy_eV_per_atom": -0.528, "structure_is_from": "the Materials Project"}], "energy_above_that_mixture_meV_per_atom": 5}, "notes_on_the_results": {"notes": ["The relaxed crystal is itself among the listed phases, one built by analogy with a form of Y₃CuAl₅.", "No lower state came from starting with parallel or opposed spins."]}, "run_times": {"relaxation_and_ground_state": ["The learned potential PET-MAD, first guess at the structure, which DFT may not use (9 atoms): 11 s on 4 vCPUs (AMD EPYC).", "r²SCAN single point, 9 runs: from 7 s (9 atoms, 200 k-points, light settings) to 45 s (18 atoms, 100 k-points, spin-polarised, light settings) on 4 vCPUs (AMD EPYC), summing to 2.7 min.", "r²SCAN single point, 3 runs (18 atoms, spin-polarised, light settings): from 28 s (100 k-points) to 30 s (144 k-points) on 16 vCPUs (AMD EPYC), summing to 86 s.", "r²SCAN relaxation (9 atoms, 225 k-points, 5 steps): 25 s on 4 vCPUs (AMD EPYC).", "r²SCAN single point with band energies (9 atoms, 243 k-points, bands at 116 k-points): 12 s on 16 vCPUs (AMD EPYC).", "Together these used 39 vCPU-minutes."]}}